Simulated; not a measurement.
{"step": "Ni(CH3C(O)CHC(CH2)O)(acac)* → Ni(acac)* + CH3C(O)CHC(CH2)O*", "abbreviations": {"acac": "acetylacetonate, C5H7O2"}, "face": "Ni₂Al₃(10-11)", "about": "Part of a network of reactions for the thermal atomic layer deposition of Ni2Al3 on itself. The slab was cut from the crystal at rev-vdW-DF2's lattice (a = 4.023, c = 4.895 Å), and is 8.5 Å thick, with its lowest 56% of atoms held and Al outermost. In rev-vdW-DF2 it had the lowest surface energy of 27 endings of 9 low-index faces that aren't polar, each in its smallest cell, at chemical potentials midway between those of the film's equilibria with its two neighbouring solids. In rev-vdW-DF2's tests of this slab with Cl, CO and an adatom, a finer k-mesh than the energies' moved an energy of adsorption by up to 0.01 eV (0.9%), a wider cell (where the site was the same) by 0.01 eV (0.9%), and more held layers by 0.04 eV (2.9%), where the percentages are of those energies' mean size.", "method": "Plane-wave PAW DFT in our DFT code. rev-vdW-DF2 made the structures and vibrations, from starts that learned potentials proposed, and r²SCAN+rVV10, optB88-vdW and RPBE are single points on those structures. optB88-vdW is close kin to rev-vdW-DF2, so their agreement shows little, and RPBE has no dispersion, so it binds large fragments too weakly. A star marks what is adsorbed. Each fragment is alone in its cell on a clean face, where a film that grows is crowded and rough. Energies are electronic, with no zero-point energy unless they say so. The slab is Al96Ni48, with its lowest 80 atoms held, in a cell of 1.93 nm² by 27.5 Å, with a dipole correction. Its k-mesh is 2×2 shifted for structures and 3×3 for energies, which are extrapolated from a Gaussian smearing of 0.2 eV. Each energy had a search for lower electronic states. rev-vdW-DF2's also tested for a magnet, and the other methods have spin only where it found one. Wavenumbers are with the slab held still, so by the reduced mass the stretch of a bond to one of its atoms is too low, by up to about half where that atom is much the lighter. Reactants and products are each at their lowest found, and apart, from runs that aren't among those timed here. Atoms count as bonded within 1.22 times the sum of their covalent radii plus 0.1 Å, and hollows of different stacking aren't told apart.", "search": "The learned potential PET-MAD began 32 scans, and refined the lowest, which it also tried at 24 other places. Another learned potential climbed from 32 copies of the lowest tops. A second search began from a low pose of Ni(CH3C(O)CHC(CH2)O)(acac)* that DFT had relaxed. DFT tried 3 of the lowest paths, and a lower one may exist. Moves between sites and conformers are taken to be faster than the step. One calculator jumped between all these structures, which is the likely cause of any warning on its trajectory's energy.", "known_errors": ["Against 15 barriers of small molecules on Ru, Rh, Ir and NiAl, derived from measurements (three are those of functionals that match molecular beams, one of them RPBE), the mean absolute error was 0.41 eV (46% of the mean size) in rev-vdW-DF2, 0.50 (55%) in r²SCAN+rVV10, 0.35 (39%) in optB88-vdW and 0.16 (18%) in RPBE. On average rev-vdW-DF2 put the 7 from the gas 0.56 eV (77%) too low, the 5 splittings on the surface 0.29 eV (31%) too low and the 3 recombinations 0.28 eV (22%) too high. In rev-vdW-DF2, 29 differences between them of over 0.2 eV (0.87 on average) were 58% off, and 86% had the right sign. So rev-vdW-DF2 missed our pass mark (0.2 eV and 25%, with differences under 50% off and 85% right in sign). RPBE met it. Trends between faces are barely tested. No measured case had a halogen, a precursor or a large ligand, or was on Mo or a silicide.", "In all 26 whole reactions that were checked against tabulated enthalpies (of metal halides, carbonyls and RuO₄), all four methods put the way from the gaseous precursor to the film too far uphill, by a mean 1.6 to 1.9 eV a molecule (47% to 57% of the mean size). Their spread doesn't show this error, and how it's shared among the steps is unknown.", "A random 162 steps were searched again on PET-MAD alone, about three times as hard and from another seed. In rev-vdW-DF2 its top was over 0.1 eV lower (about 14% of a typical barrier) in 24, and that much higher in 11. Only 10 of the lower ones were converged saddles that lead to the products, and those were at most 0.5 eV lower.", "As a test of the program alone, VASP made r²SCAN+rVV10 single points on the same structures for 1099 steps of smaller fragments without spin. Its barriers differed from our DFT code's by a mean 0.004 eV (0.6% of their mean size), and by at most 0.03."], "outcome": "The top is a saddle that was converged on DFT's forces, with a negative curvature along its mode. DFT relaxations from its two sides gave the structures before and after it. Those could stop at 0.05 eV/Å, so either may be a shelf and no true minimum. The Ni–O distance is already 2.46 Å in the minimum before this saddle, as such a bond is stretched in the reactant too.", "top_above_the_reactants_eV": {"rev-vdW-DF2": 0.91, "r²SCAN+rVV10": 1.17, "optB88-vdW": 0.89, "RPBE": 0.85, "range": "0.32 eV, 34% of their mean size (0.28 eV without RPBE)"}, "reaction_energy_eV": {"rev-vdW-DF2": -1.85, "r²SCAN+rVV10": -1.78, "optB88-vdW": -1.82, "RPBE": -1.53, "range": "0.32 eV, 18% of their mean size (0.07 eV without RPBE)", "signs": "agree"}, "rates": {"about": "By transition-state theory, at kT/h over the highest in free energy of the top and the two sides, with no tunnelling, diffusion or count of equivalent paths. Where two fragments meet, a constant is per site, and is to be multiplied by both coverages. The adsorbate's atoms vibrate harmonically on a rigid slab, with imaginary modes and those under 50 cm⁻¹ raised to that, which understates the entropy of what is loosely bound.", "°C": [200, 300, 400], "forward": {"rev-vdW-DF2_zero_point_change_to_the_top_eV": -0.01, "rev-vdW-DF2_prefactor_over_the_top_at_300_°C_per_s": "2.4e+12", "log10_rate_constant_per_s": {"rev-vdW-DF2": [2.9, 4.5, 5.7], "r²SCAN+rVV10": [0.0, 2.2, 3.7], "optB88-vdW": [3.1, 4.7, 5.8], "RPBE": [3.4, 5.0, 6.1], "range": [3.4, 2.8, 2.4], "range_without_RPBE": [3.1, 2.5, 2.1]}}, "backward": {"rev-vdW-DF2_zero_point_change_to_the_top_eV": 0.02, "rev-vdW-DF2_prefactor_over_the_top_at_300_°C_per_s": "1.4e+14", "log10_rate_constant_per_s": {"rev-vdW-DF2": [-15.4, -10.2, -6.6], "r²SCAN+rVV10": [-17.6, -12.0, -8.1], "optB88-vdW": [-14.9, -9.8, -6.2], "RPBE": [-11.5, -7.0, -3.8], "range": [6.1, 5.0, 4.3], "range_without_RPBE": [2.7, 2.2, 1.9]}}}, "in_rev-vdW-DF2": {"apart": {"Ni(CH3C(O)CHC(CH2)O)(acac)*": "Ni to 4 Al; C to 1 Al (×3); O to 1 Al (×2); O to 2 Al", "Ni(acac)*": "Ni to 4 Al; C to 1 Al; O to 2 Al; O to 1 Al", "CH3C(O)CHC(CH2)O*": "C to 1 Al (×3); O to 2 Al (×2)"}, "along_the_path": {"before": {"eV_against_the_top_on_the_structures_mesh": -0.81, "parting_Ni1–O14_Å": 2.46, "bonded": "Ni to 4 Al; C to 1 Al (×3); O to 1 Al (×2); O to 2 Al"}, "top": {"eV_against_the_top_on_the_structures_mesh": 0.0, "parting_Ni1–O14_Å": 3.56, "bonded": "Ni to 2 Al; C to 1 Al (×3); O to 1 Al (×2); O to 2 Al"}, "after": {"eV_against_the_top_on_the_structures_mesh": -0.74, "parting_Ni1–O14_Å": 4.56, "bonded": "Ni to 4 Al and 1 Ni; C to 1 Al (×3); O to 1 Al (×2); O to 2 Al"}}, "at_the_top": {"bonds_to_the_slab_Å": {"Ni1–Al(s)": [2.22, 2.25], "C2–Al(s)": [2.13], "O6–Al(s)": [1.83], "O14–Al(s)": [1.86], "C21–Al(s)": [2.09], "C23–Al(s)": [2.09], "O28–Al(s)": [1.81, 1.96]}, "own_bonds_Å": {"C2–C5": 1.43, "C5–O6": 1.32, "C5–C7": 1.43, "C7–C9": 1.39, "C9–C10": 1.5, "C9–O14": 1.3, "C15–C19": 1.51, "Ni1–O20": 1.87, "C19–O20": 1.27, "C19–C21": 1.45, "C21–C23": 1.53, "C23–C24": 1.52, "C23–O28": 1.51}, "bader_charge_e": -4.89, "bader_charges_e": {"Ni1": -0.7, "C2": -0.5, "C5": 0.66, "O6": -1.35, "C7": -0.09, "C9": 0.71, "C10": 0.01, "O14": -1.34, "C15": 0.0, "C19": 0.79, "O20": -1.15, "C21": -0.52, "C23": -0.18, "C24": 0.03, "O28": -1.43}, "work_function_eV": {"clean": 3.88, "with_it": 3.62}, "largest_move_of_a_slab_atom_Å": 0.44, "wavenumbers_cm-1": "80i 50 64 77 84 92 109 123 139 141 155 166 173 188 203 207 212 259 261 267 309 329 338 360 394 442 449 487 508 513 555 559 596 642 685 700 716 719 768 813 883 908 920 930 957 974 996 1002 1002 1010 1024 1067 1108 1174 1180 1272 1327 1338 1341 1344 1346 1403 1404 1413 1415 1419 1421 1427 1453 1493 1512 2898 2919 2932 2944 2952 2985 2985 2990 2994 3046 3046 3069 3088", "structure_Å": "Ni1 0.00 0.00 1.63; C2 5.95 -0.46 2.26; H3 5.88 -1.55 2.38; H4 6.79 -0.02 2.80; C5 4.71 0.23 2.37; O6 3.61 -0.34 1.91; C7 4.66 1.54 2.93; H8 5.48 1.82 3.59; C9 3.59 2.43 2.85; C10 3.48 3.60 3.78; H11 4.26 3.60 4.55; H12 2.49 3.60 4.25; H13 3.56 4.54 3.19; O14 2.64 2.36 1.96; C15 -2.98 -1.23 4.00; H16 -3.00 -1.98 4.81; H17 -3.95 -1.29 3.48; H18 -2.85 -0.23 4.45; C19 -1.85 -1.52 3.06; O20 -0.82 -0.78 3.12; C21 -2.02 -2.58 2.08; H22 -2.97 -3.12 2.27; C23 -0.97 -3.63 1.72; C24 -0.49 -4.40 2.95; H25 0.01 -3.73 3.67; H26 -1.34 -4.89 3.45; H27 0.22 -5.20 2.67; O28 0.27 -3.02 1.12; Al(s) 0.57 -1.44 0.00; Al(s) 0.07 1.46 -0.04; Al(s) 6.28 -0.29 0.16; Al(s) 3.27 -0.77 0.16; Al(s) 2.70 1.94 0.15; Al(s) -2.33 -1.81 0.16; Al(s) -1.70 -4.72 0.10; Al(s) 1.14 -4.11 -0.04"}}, "notes": ["Whatever has over nine atoms other than H is in a wider cell than the rest. Each energy is taken against its own cell's clean slab."], "doubts": ["Some of these results are doubtful; see the notes after them."], "notes_on_the_results": {"doubts": ["Ni(CH3C(O)CHC(CH2)O)(acac)* is 0.20 eV higher in rev-vdW-DF2 in the lowest pose found with no bond past the usual limit."]}, "run_times": ["a search for a fragment's poses with the learned potential PET-MAD (172 atoms): 3,027 s on 16 vCPUs (Intel Xeon).", "a search for a step's saddles with the learned potential PET-MAD, 2 runs (172 atoms): 2,812 to 8,287 s each on 16 vCPUs (AMD EPYC, AMD EPYC 9755).", "rev-vdW-DF2 search for a saddle and its ends in our DFT code, with the learned potential PET-MAD choosing the steps, 2 runs (172 atoms): 1,518 to 4,134 s each on 16 vCPUs (AMD EPYC, AMD EPYC 9755).", "rev-vdW-DF2 relaxation of a slab in our DFT code (144 atoms): 128 s on 16 vCPUs (Intel Xeon).", "rev-vdW-DF2 single point on a slab in our DFT code, with a search for lower electronic states, 2 runs (144 atoms): 99 to 707 s each on 16 vCPUs (AMD EPYC, Intel Xeon).", "r²SCAN+rVV10 single point on a slab in our DFT code, with a search for lower electronic states, 2 runs (144 to 172 atoms): 380 to 752 s each on 16 vCPUs (AMD EPYC 9755, Intel Xeon).", "optB88-vdW single point on a slab in our DFT code, with a search for lower electronic states, 2 runs (144 to 172 atoms): 102 to 177 s each on 16 vCPUs (AMD EPYC, Intel Xeon 6975P-C).", "RPBE single point on a slab in our DFT code, with a search for lower electronic states, 2 runs (144 to 172 atoms): 76 to 239 s each on 16 vCPUs (AMD EPYC, AMD EPYC 9755).", "searches for saddles and their ends with a learned potential, and not DFT (172 atoms): 53 s on one shared H100.", "a run of our DFT code that needed more memory (172 atoms): 1,465 s on 16 vCPUs (AMD EPYC 9755).", "rev-vdW-DF2 single point on a slab in our DFT code, with a search for lower electronic states (172 atoms): 609 s on 32 vCPUs (AMD EPYC 9755).", "rev-vdW-DF2 force constants of an adsorbate by finite differences in our DFT code, 5 runs (172 atoms): 2,829 to 3,750 s each on 16 vCPUs (AMD EPYC 9755)."]}